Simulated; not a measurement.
{"formula": "Pd14CuGa", "space_group": "Amm2", "property": "orbital make-up of the electronic states", "method": {"name": "r²SCAN, with Löwdin's projections of the states", "program": "our DFT code", "known_error": "In our tests on 61 crystals, our DFT code and VASP agreed within 0.05 eV on a centre and 1 point on a share nine times in ten, but another choice of orbitals often changes a share by 10 to 60% of itself, and typically moves a centre by 0.1 eV, or by 0.3 for an early metal's d and 0.7 for a metal's p."}, "notes": ["Our DFT code projects the states on free atoms' orbitals, made orthogonal by Löwdin's method, and our own script averages over energy, so counts and shares are approximate.", "A shell's centre is the mean energy of the middle 80% of its filled states, over all its element's atoms, and its marks are the means around their 10% and 90% points. Its count includes its share of the bonds, so a formally empty shell has one too.", "Energies are from the Fermi level, and states are counted down to −12 eV, or −17 for Ga 4s and Ga 4p. A shell may have gaps between its marks, so its centre is a mean and needn't be a level. Weight in a distant band can pull a mark far out, and the centre too.", "Densities of states are of both spins, and are converged to about 5%, except beside narrow peaks and in dips. Those at the Fermi level are averaged over about 0.1 eV, so beside a steep edge they take in its tail.", "The rest of the states lies in shells that aren't named, such as most elements' outer s, or in no orbital, as between the atoms. Most metals' empty p shells aren't projected on, so their neighbours' counts and shares take in part of that weight."], "caution": "The crystal's structure or ground state is in some doubt; see the notes after the results.", "values": {"filled_shells": {"Pd 4d": {"electrons_per_atom": 9.3, "centre_eV": -2.57, "lower_mark_eV": -4.6, "upper_mark_eV": -0.5}, "Cu 3d": {"electrons_per_atom": 9.8, "centre_eV": -2.08, "lower_mark_eV": -3.6, "upper_mark_eV": -0.8}, "Ga 4s": {"electrons_per_atom": 1.2, "centre_eV": -7.02, "lower_mark_eV": -8.3, "upper_mark_eV": -1.6}, "Ga 4p": {"electrons_per_atom": 2.1, "centre_eV": -3.92, "lower_mark_eV": -5.6, "upper_mark_eV": -1.3}}, "states_at_the_fermi_level_per_eV_per_atom": 1.09, "mean_states_per_eV_per_atom_in_ranges_from_the_fermi_level": {"−1.5 to 0 eV": 1.72, "−0.3 to 0 eV": 1.54, "0 to 0.3 eV": 0.88, "0 to 1.5 eV": 0.4}, "shares_at_the_fermi_level_percent": {"Pd 4d": 92, "Cu 3d": 1, "Ga 4p": 1, "Ga 4s": 1, "the rest": 5}, "states_at_the_fermi_level_per_eV_per_atom_of_its_element": {"Pd 4d": 1.15, "Cu 3d": 0.2, "Ga 4s": 0.11, "Ga 4p": 0.18}}, "structure": {"cell": {"a": 8.978, "b": 5.541, "c": 9.455}, "sites": [["Pd", "2a", 0, 0, 0.0004], ["Pd", "2a", 0, 0, 0.5], ["Pd", "4c", 0.2508, 0, 0.1711], ["Pd", "4c", 0.2509, 0, 0.6702], ["Pd", "4d", 0, 0.25, 0.2519], ["Pd", "4e", 0.5, 0.2502, 0.5978], ["Pd", "8f", 0.2614, 0.249, 0.9182], ["Cu", "2b", 0.5, 0, 0.3423], ["Ga", "2b", 0.5, 0, 0.8428]], "relaxed_in": "r²SCAN", "starting_structure": "a calculated one from the Alexandria database"}, "ground_state": {"method": "r²SCAN", "program": "our DFT code", "energy_above_hull_meV_per_atom": 31, "magnetic_order": "ferromagnetic", "kind_of_order_is_decided_in_this_method": false}, "notes_on_the_results": {"notes": ["Within 1.5 eV of the Fermi level the density of states, per eV and atom and averaged over about 0.1 eV, is highest (1.95) at −0.35 eV. Within 1.5 eV of the Fermi level it is lowest (0.25) at the upper end of that range.", "The remaining notes are on the crystal's structure and ground state.", "The magnetic order is undecided, since the lowest states are too close to rank with confidence. DFT often gives a metal weak moments that the real one lacks, so this one's may not be real."]}, "run_times": {"this_property": ["Our DFT code, r²SCAN single point with density of states (16 atoms, 256 k-points, 1,568-point k-mesh for the density of states, spin-polarised): 9.9 min on 16 vCPUs (Intel Xeon)."]}}